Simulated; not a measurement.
{"film": "amorphous In–Sn–Zn oxide (In:Sn:Zn = 4:1:1)", "defect": "one added H", "series": "Added H atoms in amorphous In–Sn–Zn oxide (In:Sn:Zn = 4:1:1), from site to site", "method": "Plane-wave PAW DFT in our DFT code, at the one k-point (¼, ¼, ¼) and at the film's own fixed lattice. r²SCAN found the structures, with the middle of a smooth cutoff at 330 eV in the searches and then at 540 eV. HSE06, DD-PBE0 and HISS are single points at those structures, at 510 eV. DD-PBE0 has 1/ε∞ = 0.248 of exact exchange, by the film's calculated ε∞, and HISS is a double range-separated hybrid. An even number of electrons was relaxed without spin, and then tested for a lower magnetic state in r²SCAN, but in the hybrids only at saddles with a narrow gap. \"HSE06, relaxed\" is no single point, but has each structure converged again in HSE06. At each charge DFT relaxed starting structures about the site, and for a full shell that stayed there a learned potential proposed more. The lowest form at the site was taken, which needn't be the lowest in the cell. Where hops were searched, it then settled, step by step, into any lower minimum that it reaches with its electrons kept, either over less than 0.2 eV or, if that minimum is no hop away, by a way no higher than its lowest hop. Values are for the settled form unless they say otherwise. H was searched throughout one sphere, of radius 3.5 Å about an O, so its forms lie at different places. At +1 it's a hydroxyl. At −1 it was searched as H⁻ on metal, and separately as a hydroxyl beside two electrons that metals trap within 4.2 Å of the H, and a level takes the lower of those in each method unless it says otherwise. That second search mostly began by drawing two metals together as the O between them made way, or by making room for a lone pair on any Sn, Sb or Ge. It had no learned potential, hops or settling, so how fast its form arises is unknown, and charge 0 wasn't started from it. A formation energy has the Fermi level at the conduction edge, counts O from ½O₂ and H from ½H₂ at rest, and has Kumagai and Oba's correction for a charge's images. A level (q/q′) is the Fermi level at which those charges tie. Levels are counted from the same method's conduction edge in the perfect cell, with its atoms at rest, so a negative one is in the gap and a positive one in the band. That edge is at Γ, from a 2×2×2 mesh. Electrons that spread over more than a quarter of the atoms are the band's, and give no value. Atoms' shares and charges, lengths and harmonic wavenumbers are r²SCAN's. A free energy adds the ideal gas and three modes for each atom that comes or goes, and no other change in the film's vibrations or edges. To see whether the glass itself had relaxed, each full shell's form was undone, with any missing O put back in the best of up to 25 holes. A form one hop away wasn't, and may include such a gain. It's the end of one of the lowest few hops, and others may end lower. A metal counts as bonded to O and to H within 2.65 and 2.45 Å for In, 2.6 and 2.35 Å for Sn and 2.5 and 2.25 Å for Zn. A bond to O is broken or made if it passes that by 0.15 Å on both sides. Coordinates are in Å from the O, the vacant site, the H or the middle of two H.", "film's_making": "The film is modelled by 6 cubic and periodic cells of 150 atoms, with no surface and no hydrogen of their own. They're fully oxidised (In at +3, Sn at +4, Zn at +2), so no cation dopes them, and they have no carriers. A learned potential cooled each from a melt, at 30 K/ps from 1,900 to 700 K, at no pressure. Its cations began mixed at random, and cells so small can't show whether they would separate. r²SCAN relaxed the cells to zero pressure, though a cube keeps a shear stress, mostly of 1 to 2 GPa, and aged them: it put a vacancy (neutral, and +2) or a proton at each O, or a hydride beside each metal atom, relaxed, undid that and relaxed again, and kept forms that were over 0.04 eV lower with no O–O or metal–metal bond. A wider search can still find lower ones. A sputtered or ALD film isn't made so, and its structure may differ.", "known_errors": "A random sample of defects was repeated, across some tens of amorphous oxides of In or Sn with various other cations. At the same structures, 34 r²SCAN levels differed in VASP by 0.03 eV, and 70 formation energies by 0.05 (root mean squares; 2 and 4% of the gap). From each method's conduction edge, 136 levels lay on average 0.53 eV higher in r²SCAN than in the RPA with G₀W₀'s edge, and 0.38 higher in HSE06 (20 and 14% of G₀W₀'s gap). DD-PBE0's and HISS's differed from the RPA's by 2 and 4% of it (root mean squares), though their gaps are 19 and 23% wider. None of those was a one-electron level, or that of a hydroxyl's own search. At 16 sites in ten oxides with other cations than In, Ga and Zn, about 50% more starts were added to r²SCAN's search for a hydroxyl at −1. Fourteen kept their energy within 0.05 eV. One came out 0.09 eV higher, and one 0.74 lower, which lowers its level by about a third of r²SCAN's gap. The following tests are of the same methods in amorphous In–Ga–Zn oxides. At 34 sites r²SCAN's search was repeated with twice the effort and another seed. Of their 60 forms, 49 kept their energy within 0.05 eV. Seven came out lower, by up to 0.4 eV (about 30% of r²SCAN's gap), and four higher, by up to 0.75. Forms in five compositions were relaxed again in cells eight times as large, in r²SCAN at the lower cutoff and with no new search. Some bare vacancies then gave their electrons to the band, and fell by 0.4 to 1.5 eV (30% of r²SCAN's gap or more), so the small cell can hold forms that a film wouldn't. They were all three neutral ones whose filled level lay within 0.3 eV of the conduction edge, three of 13 from there to 0.7, and seven of nine at +1 within 0.6, but none of 13 deeper forms. With electrons kept at the defect, 39 levels moved by 0.05 eV (root mean square; 4% of that gap), and 81 formation energies by 0.06, but 20 others, in which more than five atoms move over 0.5 Å, by 0.18 (15%). Those tests were made before the hydroxyl was searched at −1. With about twice the starts its energy stayed within 0.05 eV at 17 of 24 sites, fell at six, by up to 0.3 eV (about 25% of r²SCAN's gap), and rose at one, by 0.4. A site then also starts from the whole cell's other minima, which lowered about one in eight, by a median of 0.3 eV and up to 1.2. Others may be missed by as much. In cells eight times as large, 20 forms with two electrons trapped beside one H were relaxed again too. Five of the nine whose filled level lay over r²SCAN's conduction edge or within 0.3 eV of it gave them to the band, but none of 11 deeper ones. With their electrons kept, their levels moved by 0.05 eV (root mean square; 3% of r²SCAN's gap). With the hydroxyl, 13 r²SCAN levels differed in VASP by 0.02 eV (2% of the gap), and 11 lay on average 0.57 eV over the RPA's, HSE06's 0.36 over, DD-PBE0's 0.04 under and HISS's 0.06 over (19, 12, 1 and 2% of G₀W₀'s gap). The correction for images puts its whole charge at the H, which by a model of two point charges lowers its level by about 0.02 eV.", "lab_check": "Nothing that this method gives for defects in this film has been checked against measurements. Against six measured amorphous oxides with Sn or Mg, HSE06's gaps were on average 31% too narrow, and HISS's and DD-PBE0's 12 and 15% off (root mean squares). What follows is of the same method in oxides of In, Ga and Zn alone. We found no measured thermodynamic level or formation energy of this defect in an amorphous film, so those and their trends with composition are unchecked. r²SCAN and HSE06 make H a shallow donor in crystalline ZnO, In₂O₃ and β-Ga₂O₃, as H or muonium is observed to be, while DD-PBE0 and HISS put its (+1/−1) level 0.3 eV under β-Ga₂O₃'s conduction edge. In dense amorphous InGaZnO₄ each method makes the lowest H⁺ stabler than the lowest H⁻ up to the conduction edge, in all eight cells, and in HSE06 no neutral atom was stable at any of 58 sites, as measured carriers and muons imply. A hydroxyl beside two trapped electrons, which was searched after that check, is stabler than the cell's lowest H⁺ at the edge in one of them in DD-PBE0 and HISS, and in none in r²SCAN or HSE06. With no bar set, H⁻'s filled level there (at the 50 or so sites where it stood out from the valence band) was on average 27% shallower in HSE06 than a measured state that grows with H but may be OH's, and 3 to 6% deeper in HISS and DD-PBE0. Five of hydrogen's harmonic wavenumbers in crystalline ZnO and In₂O₃ were 5.3% from measured ones in r²SCAN (root mean square, with the stretches' anharmonicity taken out), which just misses our bar of 5%. HSE06's gap of amorphous InGaZnO₄ is 21% under measured ones, and DD-PBE0's and HISS's are 8 to 9% over.", "cell": {"atoms": "In40 Sn10 Zn10 O90", "side_Å": 12.47, "film's_density_g/cm³": 6.72}, "site": "cell 2, site 80, an O that was chosen at random, apart from its cell's others, but its defect then led to a lower form of the cell, in which it needn't be a typical one", "cell's_gap_eV": {"r²SCAN": 0.91, "HSE06": 1.95, "DD-PBE0": 2.62, "HISS": 2.85, "HSE06, relaxed": 2.05}, "calculated_static_permittivity_in_the_correction": 15.4, "charges": [{"charge": "+1", "starting_structures": "53, of which 24 went to another place or bonding", "hydrogen_is": "a hydroxyl", "hydrogen": [{"nearest_O_Å": 0.991, "next_O_Å": 1.66, "between_those_O_Å": 2.64, "nearest_O's_metals": "In at 2.10 Å (6 O), In at 2.20 Å (6 O)", "Bader_charge_e": 0.6}], "from_the_chosen_site_Å": 2.78, "film's_change": {"furthest_move": "O by 0.46 Å", "bonds_broken": "1 In–O"}, "atoms_within_3.5_Å_xyz": "H 0.00 0.00 0.00; O 0.84 -0.43 0.31; O -1.22 0.81 -0.79; In -0.64 -0.79 -2.05; In 0.78 0.36 2.25; In 2.60 0.52 -0.61; O 1.41 0.16 -2.34; O -0.12 -2.58 -1.00; In -0.21 2.66 -0.82; O 0.32 2.55 1.35; O -2.23 -1.94 1.09; O 0.50 -1.81 2.65; O 2.75 1.05 1.49; O -1.13 0.66 3.04; In -0.54 -3.05 1.22; O 1.95 2.62 -0.83", "H's_wavenumbers_cm⁻¹": [3146, 1242, 855], "formation_energy_eV": {"r²SCAN": -0.78, "HSE06": -0.71, "DD-PBE0": -0.41, "HISS": -0.37, "HSE06, relaxed": -0.68}, "of_which_the_images'_correction_in_r²SCAN_eV": 0.1}, {"charge": "0", "searched_without": "any start from the hydroxyl beside trapped electrons, which with one electron may be a form too, and the lowest", "starting_structures": "2, of which 1 trapped their charge elsewhere in the film and 1 gave electrons to the conduction band", "no_form": "r²SCAN found none here, and the hybrids weren't tried."}, {"charge": "−1", "searched_as": "H⁻ on metal", "starting_structures": "46, of which 5 went to another place or bonding and 17 gave electrons to the conduction band", "hydrogen_is": "H on metal", "hydrogen": [{"nearest_O_Å": 2.564, "its_metals": "In at 1.86 Å (5 O), In at 2.03 Å (6 O)", "Bader_charge_e": -0.45}], "from_the_chosen_site_Å": 2.74, "film's_change": {"furthest_move": "O by 2.54 Å", "move_over_0.5_Å": "4 O and 2 In", "bonds_broken": "3 In–O", "bonds_made": "4 In–O"}, "atoms_within_3.5_Å_xyz": "H 0.00 0.00 0.00; In -0.18 0.57 1.76; In 1.84 0.43 -0.75; O 1.85 1.31 1.20; O 0.57 0.36 -2.54; In -1.39 -0.56 -2.17; O -2.15 1.07 -1.10; O -0.71 -2.29 -1.17; O -0.42 -1.56 2.23; O 2.52 -1.49 0.59; O -0.60 2.79 1.02; O 1.05 2.80 -1.15; In -1.09 2.87 -1.13; In 1.64 -2.73 -0.91; In -1.38 -2.95 0.85; O -2.04 0.88 2.69", "H's_wavenumbers_cm⁻¹": [1380, 996, 647], "highest_filled_Kohn–Sham_level_with_over_8%_on_H,_where_near_or_over_the_valence_edge_eV": {"r²SCAN": -1.18, "HISS": -2.73}, "formation_energy_eV": {"r²SCAN": 1.49, "HSE06": 1.47, "DD-PBE0": 1.17, "HISS": 1.2}, "of_which_the_images'_correction_in_r²SCAN_eV": 0.1}, {"charge": "−1", "searched_as": "a hydroxyl beside two trapped electrons", "starting_structures": "104, of which 71 gave electrons to the conduction band, 8 trapped their charge elsewhere in the film and 10 went to another place or bonding", "hydrogen_is": "a hydroxyl", "hydrogen": [{"nearest_O_Å": 0.978, "next_O_Å": 1.61, "between_those_O_Å": 2.55, "nearest_O's_metals": "In at 2.05 Å (6 O), In at 2.15 Å (6 O), In at 2.63 Å (7 O)", "Bader_charge_e": 0.6}], "trapped_electrons": {"of_the_highest_filled_level": "In with 4 O has 17% (and gains 0.53 e), In with 4 O has 16% (and gains 0.57 e)", "closest_of_those_metals": "In–In at 2.86 Å, against 3.62 in the perfect film"}, "from_the_chosen_site_Å": 2.99, "film's_change": {"furthest_move": "O by 1.61 Å", "move_over_0.5_Å": "5 O and 1 In", "bonds_broken": "3 In–O and 1 Zn–O", "bonds_made": "3 In–O and 1 Zn–O"}, "atoms_within_3.5_Å_xyz": "H 0.00 0.00 0.00; O 0.40 0.88 0.14; O -0.50 -1.32 -0.78; In -1.01 0.41 -2.04; In 1.72 -1.73 -0.26; O -0.09 -0.64 2.50; In -1.12 -2.00 1.20; In 0.26 1.54 2.08; In 2.27 1.51 -0.72; O -1.72 2.06 -1.03; O 1.07 1.03 -2.49; O -2.77 -0.85 1.07; O 3.09 -0.41 -1.26; O 2.40 2.08 1.39", "H's_wavenumbers_cm⁻¹": [3312, 1026, 877], "trapped_electrons'_Kohn–Sham_level_eV": {"r²SCAN": -0.32, "HSE06": -0.86, "DD-PBE0": -1.5, "HISS": -1.42, "HSE06, relaxed": -0.9}, "formation_energy_eV": {"r²SCAN": 1.29, "HSE06": 1.12, "DD-PBE0": 0.82, "HISS": 0.93, "HSE06, relaxed": 1.09}, "of_which_the_images'_correction_in_r²SCAN_eV": 0.06, "relaxed_at_+1,_in_r²SCAN_at_the_lower_cutoff": {"over_the_form_given_at_+1_eV": 0.0, "film's_furthest_atom_from_its_first_place_Å": 0.47}}], "level_(+1/−1)_from_the_conduction_edge_eV": {"r²SCAN": 1.04, "HSE06": 0.92, "DD-PBE0": 0.62, "HISS": 0.65, "HSE06, relaxed": 0.88}, "that_level_with_each_form_at_−1_eV": {"searched as H⁻ on metal": {"r²SCAN": 1.14, "HSE06": 1.09, "DD-PBE0": 0.79, "HISS": 0.79}, "searched as a hydroxyl beside two trapped electrons": {"r²SCAN": 1.04, "HSE06": 0.92, "DD-PBE0": 0.62, "HISS": 0.65, "HSE06, relaxed": 0.88}}, "stable_charge_at_the_conduction_edge,_before_any_hop": {"r²SCAN": "+1", "HSE06": "+1", "DD-PBE0": "+1", "HISS": "+1", "HSE06, relaxed": "+1"}, "those_methods_agree_on_it": true, "notes": ["Adding this defect and undoing it lowered the cell by 0.47 eV in r²SCAN, so the search began again from the lower cell, in which the chosen O may have moved, and all values are counted from that.", "In the first form at −1, relaxing in HSE06 led to another structure, with a move of 0.6 Å, so that has no value.", "In the first form at −1, the film doesn't go back once the defect is undone, but in r²SCAN stays 0.75 eV over where it began.", "In the second form at −1, a start whose charge was trapped further off, and so doesn't count as this defect's, lay 0.2 eV lower in the search."], "note_on_the_runs": "A run of rough relaxations has up to four, with the time of all and the steps of the longest.", "run_times": ["rough r²SCAN relaxations of a search, in our DFT code, 119 runs (150 to 151 atoms): 54 to 1,801 s each on 4 vCPUs (AMD EPYC, AMD EPYC 9755, Intel Xeon).", "relaxations with a learned potential, and not DFT, 6 runs (151 atoms): 6 to 8 s each on one shared H100.", "r²SCAN relaxation and single point, in our DFT code, 8 runs (150 to 151 atoms): 132 to 397 s each on 8 vCPUs (AMD EPYC, AMD EPYC 9755, Intel Xeon).", "single points in HSE06, DD-PBE0, HISS, with the search for lower states, in our DFT code, 4 runs (150 to 151 atoms): 39 to 44 s each on one H100.", "HSE06 relaxation and single point, in our DFT code, 4 runs (150 to 151 atoms): 21 to 26 s each on one H100.", "r²SCAN force constants by finite differences, in our DFT code, 3 runs (151 atoms): 279 to 640 s each on 8 vCPUs (AMD EPYC 9755, Intel Xeon, Intel Xeon 6975P-C).", "the molecule H₂ in each method, in our DFT code (2 atoms): 56 s on one H200.", "single points in r²SCAN, HSE06, DD-PBE0, HISS, with the search for lower states, in our DFT code (150 atoms): 106 s on one H100.", "single points in HSE06, with the search for lower states, in our DFT code (150 atoms): 36 s on one H100."]}